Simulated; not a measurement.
{"formula": "Ag2HgSiTe3Se", "space_group": "Cm", "property": "surface energy and band edges", "of": {"face": "(1 1 0)", "terminations": ["half a plane of Te, with Hg at 1.34 Å beneath it as cut", "half a plane of Te, with Ag at 0.71 Å and Se at 1.06 Å beneath it as cut"]}, "method": {"name": "r²SCAN+rVV10 on a slab, with HSE06 for the band edges that are marked so", "program": "dft", "known_error": "We haven't tested such a face's values against measurement."}, "notes": ["The surface stress is rough: in our test on one face of a metal, it went from 0.8 to 1.9 N/m with the mesh and the thickness.", "The cut leaves half of one plane on each side, and a face that ends in a whole plane can have very different values.", "The cut breaks 4.7 Ag–Te (2.72 to 2.83 Å), 2.4 Hg–Se (3.16 Å), 1.2 Hg–Te (2.80 Å) and 1.2 Si–Te (2.54 Å) bonds per nm², for the two new faces together.", "The slab's two sides differ, so its energy and stress are their means, and any pair of numbers is in the order of the terminations.", "The slab is bare and stoichiometric. A learned potential (PET-OMat) chose its cut and starting positions, from which r²SCAN+rVV10 relaxed it, with its middle held. A reconstruction may have been missed.", "The values leave out spin–orbit coupling.", "The remaining notes are on the crystal's structure and ground state.", "r²SCAN+rVV10 puts Cu's and Ag's filled d levels too high, so such a compound's gap is typically 0.6 to 1.1 eV too narrow, and can close."], "caution": "Some of these results are doubtful; see the notes after them.", "structure": {"cell": {"a": 8.889, "b": 8.701, "c": 7.447, "beta": 125.55}, "sites": [["Ag", "4b", 0, 0.2259, 0], ["Hg", "2a", 0.4059, 0, 0.4877], ["Si", "2a", 0.9628, 0, 0.532], ["Te", "2a", 0.3158, 0, 0.7897], ["Te", "4b", 0.3719, 0.2748, 0.27], ["Se", "2a", 0.8376, 0, 0.7218]], "relaxed_in": "r²SCAN+rVV10", "starting_structure": "a calculated one from the Open Quantum Materials Database", "slab": {"atoms": 64, "thickness_A": 22.2, "surface_cell": {"a": 7.46, "b": 11.52, "gamma": 78.7}}}, "values": {"mean_surface_energy_J_per_m2": 0.44, "ionisation_energy_eV": null, "electron_affinity_eV": null, "mean_tensile_surface_stress_averaged_over_directions_N_per_m": 0.4, "outer_atoms_move_out_from_slab_middle_A": [{"Te": -0.13}, {"Te": 0.33}]}, "ground_state": {"method": "r²SCAN+rVV10", "program": "dft", "energy_above_hull_meV_per_atom": 45, "magnetic_order": "none"}, "notes_on_the_results": {"notes": ["Once relaxed, the slab seems to have an electric field inside, which tilts its levels from one face to the other. So its levels are unreliable, and aren't given as values.", "Relaxing moves Hg atoms by up to 1.1 Å, so the values are of a face that has rearranged, and may no longer end as it was cut.", "The slab has next to no gap, because its faces have states of their own or charge passes between them. Moments or a larger reconstruction could open a gap and lower the energy.", "Another cut of this face, which the learned potential puts about as low or lower, wasn't calculated to the end or failed a check.", "The remaining notes are on the crystal's structure and ground state.", "The crystal's relaxation moved far from the starting structure."]}, "run_times": {"this_property": ["The learned potential PET-OMat, first guess at the structure, which DFT may not use (8 atoms): 9 s on 4 vCPUs (AMD EPYC).", "The learned potential PET-OMat, screening and relaxations of candidate slabs, 4 runs (at most 128 atoms): from 67 s (1 face) to 5.6 min (12 faces) on 16 vCPUs, summing to 11 min.", "r²SCAN+rVV10 single point, 24 runs: from 27 s (16 atoms, 64 k-points) to 9.4 min (64 atoms, 40 k-points, cell with vacuum) on 16 vCPUs (AMD EPYC), summing to 69 min.", "r²SCAN+rVV10 single point, 4 runs: from 22 s (8 atoms, 150 k-points) to 87 s (16 atoms, 84 k-points) on 4 vCPUs, summing to 3.2 min.", "r²SCAN+rVV10 single point (48 atoms, 12 k-points, cell with vacuum): 5 s on one H100 GPU.", "r²SCAN+rVV10 relaxation in a fixed cell, 5 runs (6 k-points, cell with vacuum): from 83 s (48 atoms, 7 steps) to 3.3 min (64 atoms, 9 steps) on 16 vCPUs (AMD EPYC), summing to 13 min.", "r²SCAN+rVV10 relaxation in a fixed cell (48 atoms, 6 k-points, cell with vacuum, 6 steps): 8 s on one H100 GPU.", "r²SCAN+rVV10 single point with band energies, 3 runs (64 atoms, 12 k-points, bands at 17 k-points, cell with vacuum): 4.2 to 4.5 min each on 16 vCPUs (AMD EPYC), summing to 13 min.", "r²SCAN+rVV10 single point with band energies (8 atoms, 75 k-points, bands at 1 k-point): 16 s on 4 vCPUs (AMD EPYC).", "HSE06 single point with band energies (8 atoms, 75 k-points, bands at 3 k-points): 34 s on 16 vCPUs (AMD EPYC).", "HSE06 single point (8 atoms, 75 k-points): 1.8 min on 16 vCPUs (Intel Xeon).", "HSE06 single point (48 atoms, 6 k-points, cell with vacuum): 47 min on 32 vCPUs (AMD EPYC).", "Together these used 54 vCPU-hours and 13 s of an H100.", "These runs were for 7 cuts of its faces together."]}}